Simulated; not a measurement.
{"formula": "Sc4Ir5In", "space_group": "P4/mmm", "property": "optical response and colour of a metal", "method": {"name": "r²SCAN", "program": "dft", "known_error": "In our tests on 21 metals, its reflectance near 633 nm missed the measured one by 4 percentage points in the median, but by 19 to 28 in copper, TiN and AuAl₂, and in an earlier test by 38 in VN."}, "notes": ["The spectrum is that of independent particles, without local fields or spin–orbit coupling. The free electrons' damping isn't calculated, but taken as 0.1 eV. The transitions between bands are smeared by 0.1 eV, and their lifetimes, which would smooth peaks and dips, are left out.", "A reflectance is a flat surface's at normal incidence, and the colour is that of its mirror reflection in daylight. They and ε are means over polarisations. The film is free-standing and has that mean ε, and the sunlight is AM1.5G. The sphere is far smaller than the wavelength, and a value for a range is a mean over photon energy. The dip is the lowest clear local minimum from 390 to 750 nm, and its place is only rough.", "The lowest plasmon is taken as the first energy at which ε₁ rises through zero with an ε₂ under 2, or under 5 if that zero is sharp. The strongest peak of energy loss can lie far higher. Over 8 eV ε₁ often grazes zero, so the plasmon can be many eV wide, and another zero could have counted. Its energy hasn't been tested against measurement."], "structure": {"cell": {"a": 3.225, "c": 15.943}, "sites": [["Sc", "2g", 0, 0, 0.1002], ["Sc", "2g", 0, 0, 0.3005], ["Ir", "1c", 0.5, 0.5, 0], ["Ir", "2h", 0.5, 0.5, 0.1991], ["Ir", "2h", 0.5, 0.5, 0.3974], ["In", "1b", 0, 0, 0.5]], "relaxed_in": "r²SCAN", "starting_structure": "a calculated one from the Alexandria database"}, "values": {"unscreened_plasma_energy_of_free_electrons_eV": 2.33, "least_unscreened_plasma_energy_over_polarisations_eV": 0.89, "polarisation_of_plasmon_and_onset": "across c", "lowest_plasmon_eV": 13.11, "interband_onset_eV": null, "reflectance_percent": {"450 nm": 37, "550 nm": 50, "633 nm": 58, "650 nm": 59}, "permittivity_at_633_nm": {"ε1": -5.5, "ε2": 16}, "dip_in_reflectance": {"wavelength_nm": 410, "reflectance_percent": 31}, "interband_ε2": {"0.5 eV": 92, "0.75 eV": 89, "1 eV": 63, "1.25 eV": 33, "1.5 eV": 25, "2 eV": 15, "3 eV": 7.4, "5 eV": 18}, "plasmonic_quality_−ε1/ε2_at_633_nm": 0.34, "colour_CIELAB": {"L*": 76, "a*": 2, "b*": 15, "C*": 16}, "sunlight_absorbed_by_an_opaque_piece_percent": 41, "daylight_through_a_10_nm_film_percent": 34, "width_of_hyperbolic_range_eV": 0.0, "absorption_of_a_small_sphere_in_water_um2_per_um3": {"400 to 700 nm": 20, "700 to 1350 nm": 4.7}, "mean_interband_ε2_from_800_to_2500_nm": 59}, "ground_state": {"method": "r²SCAN", "program": "dft", "energy_above_hull_meV_per_atom": 24, "magnetic_order": "none"}, "notes_on_the_results": {"notes": ["The free electrons' plasma energy is 2.33 eV (2.8 across c and 0.9 along c). The plasmon is given for light polarised across c, where the crystal conducts best. That polarisation's ε₁ first rises through zero at 0.58 eV, but with an ε₂ of 87 that is too damped to count as a plasmon. The lowest zero that is sharp, or has little loss, is the plasmon at 13.11 eV.", "Up to 8 eV, the mean ε₂ of the transitions between bands has a local peak of 18 at 4.8 eV. For light polarised across c, the ε₂ of the transitions between bands is already over 1 at 0.3 eV, the lowest energy that is looked at, so no onset is given. A clear window, in which it stays under 1 just above the plasmon, is looked for only where the plasmon lies under 5 eV.", "Between 0.5 and 5 eV, a small sphere of it in water absorbs with its most prominent peak at 2.60 eV, where its cross-section for each volume is 25 μm² per μm³ and ε is 0.24 + 8.6i for the polarisation that absorbs most. By 5 eV that cross-section has risen further, to 30. The sphere's plasmon needs ε₁ near −3.5 and a small ε₂.", "From 0.3 eV, the lowest energy that is looked at, to 0.57 eV, ε₁ is negative for one polarisation and positive for another, and that is the widest of several such stretches. But to count as hyperbolic it has to be larger in size than ε₂ in both, and no such range is 0.05 eV wide. Within that stretch it comes nearest at 0.32 eV, where ε is −53 + 161i across c and 121 + 50i along c.", "The remaining notes are on the crystal's structure and ground state.", "Another structure of this formula, one from our own calculations in space group R-3m, lies 24 meV per atom below the crystal."]}, "run_times": {"this_property": ["r²SCAN single point with independent-particle optics (10 atoms, 392 k-points, 168 bands, k·p interpolation between the k-points): 2.5 min on 4 vCPUs (AMD EPYC)."]}}